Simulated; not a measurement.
{"formula": "AlN", "space_group": "F-43m", "property": "the optical frequencies, with the atoms that move in each", "method": {"name": "lattice dynamics at Γ, starting from the crystal as relaxed in r²SCAN+rVV10", "program": "our DFT code", "run_in": "r²SCAN+rVV10", "as_run": ["Our DFT code calculated the vibrations at Γ from displacements in r²SCAN+rVV10, for the relaxed crystal."], "in_general": "The harmonic frequencies at the zone centre of the primitive cell are calculated in the ground state's own method and magnetic order, for a metal or an insulator. They leave out the longitudinal shift, anharmonicity and the rest of the zone, so they can't show that a crystal is stable. Against 15 or more crystals' measurements, r²SCAN's and HSE06's highest frequency was typically 2 or 3% off, more if soft. Our DFT code gives the force constants, or VASP the forces on displaced atoms, from which our own scripts take them. The scripts impose the crystal's symmetry and the acoustic sum rule, and find the modes."}, "notes": ["Our DFT code calculated the vibrations at Γ from displacements in r²SCAN+rVV10, for the relaxed crystal."], "structure": {"cell": {"a": 4.365}, "sites": [["Al", "4a", 0, 0, 0], ["N", "4c", 0.25, 0.25, 0.25]], "relaxed_in": "r²SCAN+rVV10", "starting_structure": "a calculated one from the Materials Cloud three-dimensional crystals database, as copied in the data set Massive Atomic Diversity"}, "values": {"lowest_optical_vibration_at_Γ_in_cm⁻¹": 667, "highest_vibration_at_Γ_without_the_longitudinal_shift_in_cm⁻¹": 667}, "notes_on_the_results": {"notes": ["Optical vibrations at Γ in cm⁻¹: 667 (×3). Its kinetic energy is 66% N and 34% Al. In a polar crystal these are the transverse frequencies.", "Each element's frequency in cm⁻¹, if one of its atoms moved in every primitive cell, all in step, with the other atoms held, as a root mean square over sites and directions: Al 390 and N 541. That leaves out the forces between an atom and its own copies, the nearest 3.1 Å away, so an atom that moved alone could be far faster. The root mean square of all the frequencies at Γ, with the three acoustic ones as zero, is 472 cm⁻¹."]}, "run_times": {"this_calculation": ["Our DFT code, r²SCAN+rVV10 finite-difference Γ-point phonons with their ground state (2 atoms, 432 k-points): 7 s on 4 vCPUs (Intel Xeon)."]}}